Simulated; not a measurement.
{"film": "amorphous InGaZnO₄ of low density (4.75 g/cm³)", "defect": "one added H", "series": "Added H atoms in amorphous InGaZnO₄ of low density (4.75 g/cm³), from site to site", "method": "Plane-wave PAW DFT in our DFT code, at the one k-point (¼, ¼, ¼) and at the film's own fixed lattice. r²SCAN found the structures, with the middle of a smooth cutoff at 330 eV in the searches and then at 540 eV. HSE06, DD-PBE0 and HISS are single points at those structures, at 510 eV. DD-PBE0 has 1/ε∞ = 0.337 of exact exchange, by the film's calculated ε∞, and HISS is a double range-separated hybrid. An even number of electrons was relaxed without spin, and then tested for a lower magnetic state in r²SCAN, but in the hybrids only at saddles with a narrow gap. \"HSE06, relaxed\" is no single point, but has each structure converged again in HSE06. At each charge DFT relaxed starting structures about the site, and for a full shell that stayed there a learned potential proposed more. The lowest form at the site was taken, which needn't be the lowest in the cell. Where hops were searched, it then settled, step by step, into any lower minimum that it reaches with its electrons kept, either over less than 0.2 eV or, if that minimum is no hop away, by a way no higher than its lowest hop. Values are for the settled form unless they say otherwise. H was searched throughout one sphere, of radius 3.5 Å about an O, so its forms lie at different places. At +1 it's a hydroxyl. At −1 it was searched as H⁻ on metal, and separately as a hydroxyl beside two electrons that metals trap within 4.2 Å of the H, and a level takes the lower of those in each method unless it says otherwise. That second search mostly began by drawing two metals together as the O between them made way. It had no learned potential, hops or settling, so how fast its form arises is unknown, and charge 0 wasn't started from it. A formation energy has the Fermi level at the conduction edge, counts O from ½O₂ and H from ½H₂ at rest, and has Kumagai and Oba's correction for a charge's images. A level (q/q′) is the Fermi level at which those charges tie. Levels are counted from the same method's conduction edge in the perfect cell, with its atoms at rest, so a negative one is in the gap and a positive one in the band. That edge is at Γ, from a 2×2×2 mesh. Electrons that spread over more than a quarter of the atoms are the band's, and give no value. Atoms' shares and charges, lengths and harmonic wavenumbers are r²SCAN's. A free energy adds the ideal gas and three modes for each atom that comes or goes, and no other change in the film's vibrations or edges. To see whether the glass itself had relaxed, each full shell's form was undone, with any missing O put back in the best of up to 25 holes. A form one hop away wasn't, and may include such a gain. It's the end of one of the lowest few hops, and others may end lower. In, Ga and Zn count as bonded to O within 2.65, 2.35 and 2.5 Å, and to H within 2.45, 2.2 and 2.25. A bond to O is broken or made if it passes that by 0.15 Å on both sides. Coordinates are in Å from the O, the vacant site, the H or the middle of two H.", "film's_making": "The film is modelled by 8 cubic, periodic and stoichiometric cells of 168 atoms, with no surface and no hydrogen of their own. A learned potential cooled each from a melt, at 10 K/ps from 1,900 to 700 K, in a swollen box that it then released, which left it less dense, with wider voids. r²SCAN relaxed the cells to zero pressure, though a cube keeps a shear stress of about 1 GPa, and aged them: it put a vacancy (neutral, and +2) or a proton at each O, or a hydride beside each metal atom, relaxed, undid that and relaxed again, and kept any form that was over 0.04 eV lower with no O–O or metal–metal bond. A wider search can still find lower ones. A sputtered or ALD film isn't made so, and its structure may differ.", "known_errors": "At 34 sites r²SCAN's search was repeated with twice the effort and another seed. Of their 60 forms, 49 kept their energy within 0.05 eV. Seven came out lower, by up to 0.4 eV (about 30% of r²SCAN's gap), and four higher, by up to 0.75. Forms in five compositions were relaxed again in cells eight times as large, in r²SCAN at the lower cutoff and with no new search. Some bare vacancies then gave their electrons to the band, and fell by 0.4 to 1.5 eV (30% of r²SCAN's gap or more), so the small cell can hold forms that a film wouldn't. They were all three neutral ones whose filled level lay within 0.3 eV of the conduction edge, three of 13 from there to 0.7, and seven of nine at +1 within 0.6, but none of 13 deeper forms. With electrons kept at the defect, 39 levels moved by 0.05 eV (root mean square; 4% of that gap), and 81 formation energies by 0.06, but 20 others, in which more than five atoms move over 0.5 Å, by 0.18 (15%). At the same structures, 16 r²SCAN levels differed in VASP by 0.04 eV, and 40 formation energies by 0.07 (root mean squares; 3 and 5% of the gap). From each method's conduction edge, 29 levels lay on average 0.57 eV higher in r²SCAN than in the RPA with G₀W₀'s edge, and 0.40 higher in HSE06 (19 and 14% of G₀W₀'s gap). DD-PBE0's and HISS's differed from the RPA's by 2 and 5% of it (root mean squares), though their gaps are 17% wider. Those tests were made before the hydroxyl was searched at −1. With about twice the starts its energy stayed within 0.05 eV at 17 of 24 sites, fell at six, by up to 0.3 eV (about 25% of r²SCAN's gap), and rose at one, by 0.4. A site then also starts from the whole cell's other minima, which lowered about one in eight, by a median of 0.3 eV and up to 1.2. Others may be missed by as much. In cells eight times as large, 20 forms with two electrons trapped beside one H were relaxed again too. Five of the nine whose filled level lay over r²SCAN's conduction edge or within 0.3 eV of it gave them to the band, but none of 11 deeper ones. With their electrons kept, their levels moved by 0.05 eV (root mean square; 3% of r²SCAN's gap). With the hydroxyl, 13 r²SCAN levels differed in VASP by 0.02 eV (2% of the gap), and 11 lay on average 0.57 eV over the RPA's, HSE06's 0.36 over, DD-PBE0's 0.04 under and HISS's 0.06 over (19, 12, 1 and 2% of G₀W₀'s gap). The correction for images puts its whole charge at the H, which by a model of two point charges lowers its level by about 0.02 eV.", "lab_check": "We found no measured thermodynamic level or formation energy of this defect in an amorphous film, so those and their trends with composition are unchecked. r²SCAN and HSE06 make H a shallow donor in crystalline ZnO, In₂O₃ and β-Ga₂O₃, as H or muonium is observed to be, while DD-PBE0 and HISS put its (+1/−1) level 0.3 eV under β-Ga₂O₃'s conduction edge. In dense amorphous InGaZnO₄ each method makes the lowest H⁺ stabler than the lowest H⁻ up to the conduction edge, in all eight cells, and in HSE06 no neutral atom was stable at any of 58 sites, as measured carriers and muons imply. A hydroxyl beside two trapped electrons, which was searched after that check, is stabler than the cell's lowest H⁺ at the edge in one of them in DD-PBE0 and HISS, and in none in r²SCAN or HSE06. With no bar set, H⁻'s filled level there (at the 50 or so sites where it stood out from the valence band) was on average 27% shallower in HSE06 than a measured state that grows with H but may be OH's, and 3 to 6% deeper in HISS and DD-PBE0. Five of hydrogen's harmonic wavenumbers in crystalline ZnO and In₂O₃ were 5.3% from measured ones in r²SCAN (root mean square, with the stretches' anharmonicity taken out), which just misses our bar of 5%. HSE06's gap of amorphous InGaZnO₄ is 21% under measured ones, and DD-PBE0's and HISS's are 8 to 9% over.", "cell": {"atoms": "In24 Ga24 Zn24 O96", "side_Å": 13.92, "film's_density_g/cm³": 4.75}, "site": "cell 1, site 100, an O that was chosen at random, apart from its cell's others", "cell's_gap_eV": {"r²SCAN": 1.61, "HSE06": 2.76, "DD-PBE0": 4.31, "HISS": 3.64, "HSE06, relaxed": 2.82}, "calculated_static_permittivity_in_the_correction": 8.0, "charges": [{"charge": "+1", "starting_structures": "52, of which 16 went to another place or bonding", "hydrogen_is": "a hydroxyl", "hydrogen": [{"nearest_O_Å": 0.978, "next_O_Å": 1.92, "between_those_O_Å": 2.82, "nearest_O's_metals": "Zn at 2.02 Å (4 O), Zn at 2.12 Å (4 O), In at 2.15 Å (5 O)", "Bader_charge_e": 0.59}], "from_the_chosen_site_Å": 3.4, "film's_change": {"furthest_move": "Zn by 0.27 Å"}, "atoms_within_3.5_Å_xyz": "H 0.00 0.00 0.00; O 0.33 0.91 -0.12; O -0.79 -1.38 1.07; Zn -1.57 1.64 0.47; Zn 1.24 -1.88 0.90; O -2.26 0.42 -1.02; In 2.31 1.07 0.73; Zn 0.44 1.76 -1.95; O 1.75 -0.37 2.30; Ga -1.35 -0.22 -2.60; O 2.86 -1.00 -0.14; O -1.32 1.44 2.34; In -2.60 -1.64 -0.19; In -0.13 -0.02 3.12; O 0.29 0.28 -3.19; O -1.50 -2.00 -2.09; O 1.18 -3.12 -0.59", "H's_wavenumbers_cm⁻¹": [3486, 1056, 726], "formation_energy_eV": {"r²SCAN": -0.61, "HSE06": -0.43, "DD-PBE0": 0.15, "HISS": -0.16, "HSE06, relaxed": -0.4}, "of_which_the_images'_correction_in_r²SCAN_eV": 0.16, "to_add_for_a_free_energy_eV": {"for its H, against 0.05 bar of H₂": {"100 °C": 0.44, "250 °C": 0.57}}}, {"charge": "0", "searched_without": "any start from the hydroxyl beside trapped electrons, which with one electron may be a form too, and the lowest", "starting_structures": "2, of which 1 gave electrons to the conduction band", "hydrogen_is": "H on metal", "hydrogen": [{"nearest_O_Å": 2.258, "its_metals": "Zn at 1.76 Å (3 O), Zn at 1.78 Å (4 O)", "Bader_charge_e": -0.2}], "from_the_chosen_site_Å": 3.35, "film's_change": {"furthest_move": "O by 0.38 Å", "bonds_broken": "1 Zn–O"}, "formation_energy_eV": {"r²SCAN": 2.01, "HSE06": 2.37, "DD-PBE0": 2.48, "HISS": 2.52}}, {"charge": "−1", "searched_as": "H⁻ on metal", "starting_structures": "45, of which 9 went to another place or bonding and 7 gave electrons to the conduction band", "hydrogen_is": "H on metal", "hydrogen": [{"nearest_O_Å": 2.485, "its_metals": "Zn at 1.64 Å (3 O), In at 2.12 Å (4 O), Zn at 2.13 Å (4 O)", "Bader_charge_e": -0.47}], "from_the_chosen_site_Å": 3.28, "film's_change": {"furthest_move": "O by 0.95 Å", "move_over_0.5_Å": "1 O", "bonds_broken": "1 Zn–O"}, "atoms_within_3.5_Å_xyz": "H 0.00 0.00 0.00; Zn 0.91 1.29 0.43; In 0.77 -1.97 -0.09; Zn -1.92 0.88 0.29; O -1.12 -1.95 -1.05; O 0.99 -1.47 1.91; O -1.74 1.07 -1.64; O -0.55 2.56 0.67; O 1.86 -1.28 -1.74; O -1.78 0.61 2.21; Ga -1.81 -0.67 -2.25; O 2.63 1.40 -0.51; O 1.98 1.19 2.08; In -0.65 -0.84 3.06; Ga 3.21 -0.30 -0.98", "H's_wavenumbers_cm⁻¹": [1554, 876, 618], "highest_filled_Kohn–Sham_level_with_over_8%_on_H,_where_near_or_over_the_valence_edge_eV": {"r²SCAN": -1.2, "HSE06": -2.2, "DD-PBE0": -3.68, "HISS": -2.98, "HSE06, relaxed": -2.21}, "formation_energy_eV": {"r²SCAN": 0.9, "HSE06": 0.72, "DD-PBE0": 0.07, "HISS": 0.34, "HSE06, relaxed": 0.69}, "of_which_the_images'_correction_in_r²SCAN_eV": 0.14, "a_lower_form_one_hop_away": {"hop": "H moves among the metals", "barrier_in_r²SCAN_eV": 0.56, "formation_energy_eV": {"r²SCAN": 0.55, "HSE06": 0.4, "DD-PBE0": -0.25, "HISS": 0.02, "HSE06, relaxed": 0.36}}, "to_add_for_a_free_energy_eV": {"for its H, against 0.05 bar of H₂": {"100 °C": 0.3, "250 °C": 0.42}}}, {"charge": "−1", "searched_as": "a hydroxyl beside two trapped electrons", "starting_structures": "93, of which 18 went to another place or bonding, 46 gave electrons to the conduction band and 4 trapped their charge elsewhere in the film", "hydrogen_is": "a hydroxyl", "hydrogen": [{"nearest_O_Å": 0.972, "next_O_Å": 2.28, "between_those_O_Å": 3.19, "nearest_O's_metals": "Ga at 1.90 Å (4 O), Zn at 2.07 Å (5 O), In at 2.52 Å (5 O)", "Bader_charge_e": 0.61}], "trapped_electrons": {"of_the_highest_filled_level": "In with 2 O has 51% (and gains 1.12 e)"}, "from_the_chosen_site_Å": 2.94, "film's_change": {"furthest_move": "In by 2.15 Å", "move_over_0.5_Å": "2 In, 1 Ga and 2 O", "bonds_broken": "5 In–O and 1 Ga–O", "bonds_made": "1 In–O and 1 Ga–O"}, "atoms_within_3.5_Å_xyz": "H 0.00 0.00 0.00; O 0.35 -0.10 0.90; O -0.53 -0.72 -2.10; Ga -0.61 -1.32 2.00; Zn 2.35 -0.51 0.59; O 1.38 2.19 -0.39; O -1.35 1.93 -1.28; Ga -0.39 1.06 -2.63; Zn -0.35 2.86 0.23; O 2.14 -1.73 -0.88; O -2.33 -1.27 1.43; Zn 1.00 -1.73 -2.47; In -2.97 0.89 0.75; O 0.29 -2.89 1.58; In 0.93 1.27 2.93", "H's_wavenumbers_cm⁻¹": [3628, 910, 612], "trapped_electrons'_Kohn–Sham_level_eV": {"r²SCAN": -0.56, "HSE06": -1.11, "DD-PBE0": -2.36, "HISS": -1.52, "HSE06, relaxed": -1.35}, "formation_energy_eV": {"r²SCAN": 0.63, "HSE06": 0.14, "DD-PBE0": -0.42, "HISS": -0.09, "HSE06, relaxed": 0.08}, "of_which_the_images'_correction_in_r²SCAN_eV": 0.14, "to_add_for_a_free_energy_eV": {"for its H, against 0.05 bar of H₂": {"100 °C": 0.43}}, "relaxed_at_+1,_in_r²SCAN_at_the_lower_cutoff": {"over_the_form_given_at_+1_eV": 0.67, "film's_furthest_atom_from_its_first_place_Å": 1.17}}], "level_(+1/−1)_from_the_conduction_edge_eV": {"r²SCAN": 0.62, "HSE06": 0.29, "DD-PBE0": -0.29, "HISS": 0.04, "HSE06, relaxed": 0.24}, "that_level_with_each_form_at_−1_eV": {"searched as H⁻ on metal": {"r²SCAN": 0.75, "HSE06": 0.58, "DD-PBE0": -0.04, "HISS": 0.25, "HSE06, relaxed": 0.54}, "searched as a hydroxyl beside two trapped electrons": {"r²SCAN": 0.62, "HSE06": 0.29, "DD-PBE0": -0.29, "HISS": 0.04, "HSE06, relaxed": 0.24}}, "that_level_with_the_lower_forms_one_hop_away_eV": {"r²SCAN": 0.58, "HSE06": 0.29, "DD-PBE0": -0.29, "HISS": 0.04, "HSE06, relaxed": 0.24}, "stable_charge_at_the_conduction_edge,_before_any_hop": {"r²SCAN": "+1", "HSE06": "+1", "DD-PBE0": "−1", "HISS": "+1", "HSE06, relaxed": "+1"}, "those_methods_agree_on_it": false, "notes": ["At charge 0, in relaxed HSE06, the electrons lie in the conduction band, so there is no value.", "At charge 0, the program warns of gap_may_close in relaxed HSE06.", "At charge 0, relaxing in HSE06 led to another structure, with a move of 1.5 Å, so that has no value.", "In the second form at −1, the film doesn't go back once the defect is undone, but in r²SCAN stays 0.25 eV over where it began."], "note_on_the_runs": "A run of rough relaxations has up to four, with the time of all and the steps of the longest.", "run_times": ["rough r²SCAN relaxations of a search, in our DFT code, 30 runs (168 to 169 atoms): 61 to 707 s each on 8 vCPUs (AMD EPYC, Intel Xeon).", "relaxations with a learned potential, and not DFT, 2 runs (169 atoms): 8 s each on one shared H100.", "r²SCAN relaxation and single point, in our DFT code, 5 runs (168 to 169 atoms): 262 to 485 s each on 8 vCPUs (AMD EPYC, Intel Xeon).", "single points in HSE06, DD-PBE0, HISS, with the search for lower states, in our DFT code, 4 runs (168 to 169 atoms): 44 to 104 s each on one H200.", "HSE06 relaxation and single point, in our DFT code, 4 runs (168 to 169 atoms): 22 to 66 s each on one H200.", "r²SCAN force constants by finite differences, in our DFT code, 3 runs (169 atoms): 284 to 710 s each on 8 vCPUs (AMD EPYC, Intel Xeon).", "the molecule H₂ in each method, in our DFT code (2 atoms): 55 s on one H200.", "rough r²SCAN relaxations of a search, in our DFT code, 26 runs (168 to 169 atoms): 265 to 2,127 s each on 4 vCPUs (AMD EPYC, Intel Xeon).", "single points in HSE06, DD-PBE0, HISS, with the search for lower states, in our DFT code (169 atoms): 61 s on one H100.", "HSE06 relaxation and single point, in our DFT code (169 atoms): 63 s on one H100.", "rough r²SCAN relaxations of a search, in our DFT code (168 atoms): 8 s on one H200.", "r²SCAN relaxation and single point, in our DFT code (168 atoms): 14 s on one H200.", "single points in r²SCAN, HSE06, DD-PBE0, HISS, with the search for lower states, in our DFT code (168 atoms): 162 s on one H200.", "single points in HSE06, with the search for lower states, in our DFT code (168 atoms): 43 s on one H200."]}